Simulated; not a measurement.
{"formula": "Sr2Pt3Si5", "space_group": "Ibam", "property": "electric field gradients and quadrupole couplings", "method": {"name": "r²SCAN", "program": "dft", "known_error": "These runs use's own PAW data, which differ from the ground state's."}, "notes": ["The gradients are for atoms at rest. Vzz is the tensor's principal value of largest size. A coupling is the size of eQVzz/h, for the isotope's tabulated quadrupole moment Q (Stone, IAEA, INDC(NDS)-0833, 2021). A site's number counts its element's sites in the structure's order.", "Spin–orbit coupling is left out, which can move the gradients at and beside Pt. In our tests it moved some heavy elements' by next to nothing, and Bi's in Bi₂Se₃ by over half."], "caution": "Some of these results are doubtful; see the notes after them.", "values": {"sites": {"Sr": {"Vzz_1e21_V_per_m2": 2.62, "asymmetry": 0.81, "isotope": "87Sr", "quadrupole_coupling_size_MHz": 19.3, "highest_NQR_line_MHz": 3.04}, "Pt1": {"Vzz_1e21_V_per_m2": 7.26, "asymmetry": 0.91, "Vzz_axis": "along b (towards a neighbouring Si)"}, "Pt2": {"Vzz_1e21_V_per_m2": -6.38, "asymmetry": 0.66, "Vzz_axis": "at 27° to its shortest bond (to Si)"}, "Si1": {"Vzz_1e21_V_per_m2": 2.3, "asymmetry": 0.8}, "Si2": {"Vzz_1e21_V_per_m2": -3.75, "asymmetry": 0.11}, "Si3": {"Vzz_1e21_V_per_m2": -2.08, "asymmetry": 0.94}}}, "structure": {"cell": {"a": 10.113, "b": 11.859, "c": 6.046}, "sites": [["Sr", "8j", 0.236, 0.3716, 0], ["Pt", "4a", 0, 0, 0.25], ["Pt", "8j", 0.1131, 0.6343, 0], ["Si", "4b", 0.5, 0, 0.25], ["Si", "8g", 0, 0.2334, 0.25], ["Si", "8j", 0.1444, 0.1134, 0]], "relaxed_in": "r²SCAN", "starting_structure": "a calculated one from the Alexandria database"}, "ground_state": {"method": "r²SCAN", "program": "dft", "energy_above_hull_meV_per_atom": 0, "magnetic_order": "none"}, "notes_on_the_results": {"notes": ["By Löwdin's projections in the DFT code, Pt1's d orbitals hold 8.98 electrons, and dxy + dx²−y² − (dxz + dyz)/2 − dz² is +0.02, with z along the axis of Vzz; Pt2's d orbitals hold 8.93 electrons, and dxy + dx²−y² − (dxz + dyz)/2 − dz² is −0.02, with z along the axis of Vzz. These counts move charge from anions to cations, so they compare only between sites with like neighbours, and to about 0.03 electron. A positive imbalance makes Vzz more positive, but uneven p orbitals, which aren't counted, often outweigh it.", "The gradient at Pt1 and Pt2 is what is left of large parts that cancel.", "At Sr, Si1, Si2 and Si3, a coarser mesh of k-points may change the gradient by up to a quarter, or by 0.04 × 10²¹ V/m² where it is small.", "We haven't compared a gradient at Pt1 and Pt2 with measurement, so the known error doesn't cover it.", "Where the asymmetry is near 1, Vzz's sign and axis say little."]}, "run_times": {"this_property": ["r²SCAN single point with electric field gradients (20 atoms, 576 k-points): 58 s on 4 vCPUs (AMD EPYC).", "r²SCAN single point with electric field gradients on a coarser k-mesh as a check (20 atoms, 288 k-points): 46 s on 4 vCPUs (Intel Xeon).", "r²SCAN single point (20 atoms, 288 k-points): 17 s on 16 vCPUs (AMD EPYC).", "Together these used 11 vCPU-minutes."]}}